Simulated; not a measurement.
{"formula": "SrPt3Au9", "space_group": "C2/m", "property": "relaxed structure and formation energy", "method": {"name": "r²SCAN", "program": "dft", "known_error": "On alloys and other crystals with few anions or none in our tests, it missed measured formation enthalpies by 0.05 eV per atom and volumes by 1.5% on average. Its competing phases and elements may have used any of our builds. Put on one zero, their energies agreed within 0.13 meV per atom in nine of ten, but about one magnetic run in fifty ended in another state."}, "notes": ["A learned potential took the relaxation's first steps, and DFT finished it. No distortion of lower symmetry was looked for, except any that an order of spins or orbitals brings, so the crystal may be unstable against one.", "The values with spin–orbit coupling rest on a further run, with no atom moved. All the others leave it out.", "The hull is built from a list of measured and predicted phases of these elements, in the same method. Most of those were relaxed by a learned potential and then loosely by DFT, which in a few left the potential's cell as it was.", "In our tests the cohesive energies of 22 transition metals missed by 0.4 eV per atom on average, and a compound carries its elements' errors in proportion.", "The states at the Fermi level are averaged over about 0.1 eV.", "A label such as Pt1 counts that element's sites, in the structure's order.", "The formation energy is relative to fcc Sr (ferromagnetic in r²SCAN, unlike the real metal; the moments lower that metal by about 8 meV per Sr atom), fcc Pt and fcc Au.", "Our list of phases has no other structure of this formula, so none was compared."], "structure": {"cell": {"a": 5.67, "b": 13.194, "c": 7.06, "beta": 112.36}, "sites": [["Sr", "2a", 0, 0, 0], ["Pt", "2c", 0, 0, 0.5], ["Pt", "4e", 0.25, 0.25, 0], ["Au", "2d", 0, 0.5, 0.5], ["Au", "8j", 0.1104, 0.3898, 0.2189], ["Au", "8j", 0.1529, 0.1724, 0.3403]], "relaxed_in": "r²SCAN", "before_relaxation": {"source": "a calculated one from the Alexandria database", "space_group": "C2/m", "cell": {"a": 5.689, "b": 13.385, "c": 7.14, "beta": 112.32}, "sites": [["Sr", "2a", 0, 0, 0], ["Pt", "2c", 0, 0, 0.5], ["Pt", "4e", 0.25, 0.25, 0], ["Au", "2d", 0, 0.5, 0.5], ["Au", "8j", 0.1105, 0.3895, 0.219], ["Au", "8j", 0.1545, 0.1722, 0.3399]]}}, "values": {"formation_energy_eV_per_atom": -0.239, "energy_above_hull_meV_per_atom": 24, "cohesive_energy_eV_per_atom": 4.06, "band_gap_eV": 0.0, "states_at_fermi_level_per_eV_per_atom": 0.32, "unenhanced_sommerfeld_coefficient_mJ_per_K2_per_mol_of_atoms": 0.76, "density_g_per_cm3": 16.63, "volume_Å3_per_atom": 18.79, "magnetic_order": "none", "formation_energy_with_spin_orbit_eV_per_atom": -0.232, "band_gap_with_spin_orbit_eV": 0.0, "states_at_fermi_level_with_spin_orbit_per_eV_per_atom": 0.37, "dimensions_of_bonding": 3, "is_polar": false, "nearest_neighbours_Å": {"Pt–Au": 2.71, "Au–Au": 2.72, "Sr–Au": 3.18}, "neighbours": {"Sr": "14 Au at 3.18 to 3.59 Å and 6 Pt (2 at 3.53 and 4 at 3.59 Å)", "Pt1": "10 Au (4 at 2.76, 4 at 2.82 and 2 at 2.84 Å) and 2 Sr at 3.53 Å [icosahedron]", "Pt2": "8 Au at 2.71 to 2.85 Å, 2 Pt at 2.84 Å and 2 Sr at 3.59 Å [icosahedron]", "Au1": "8 Au (4 at 2.72 and 4 at 2.94 Å), 2 Pt at 2.84 Å and 2 Sr at 3.59 Å [icosahedron]", "Au2": "3 Pt (1 at 2.71, 1 at 2.75 and 1 at 2.76 Å), 7 Au at 2.72 to 3.14 Å and 2 Sr at 3.46 and 3.52 Å [distorted icosahedron]", "Au3": "3 Pt (1 at 2.80, 1 at 2.82 and 1 at 2.85 Å), 9 Au at 2.93 to 3.50 Å and 1 Sr at 3.18 Å"}, "lowest_mixture_of_other_formulas": [{"formula": "Au", "share_of_atoms": 0.538}, {"formula": "Sr2Pt5Au5", "space_group": "Pmmm", "share_of_atoms": 0.369, "formation_energy_eV_per_atom": -0.56, "structure_is_from": "Alexandria"}, {"formula": "SrPt5", "space_group": "P6/mmm", "share_of_atoms": 0.092, "formation_energy_eV_per_atom": -0.601, "structure_is_from": "the Materials Project"}], "energy_above_that_mixture_meV_per_atom": 24}, "notes_on_the_results": {"notes": ["The relaxed crystal is itself among the listed phases, one from Alexandria.", "No lower state came from starting with parallel spins."]}, "run_times": {"relaxation_and_ground_state": ["The learned potential PET-MAD, first guess at the structure, which DFT may not use (13 atoms): 15 s on 4 vCPUs (AMD EPYC).", "r²SCAN single point, 2 runs (13 atoms): 16 s (144 k-points, light settings) and 39 s (48 k-points, spin-polarised) on 4 vCPUs (Intel Xeon).", "r²SCAN single point, 3 runs (13 atoms): from 13 s (144 k-points, spin-polarised, light settings) to 20 s (420 k-points) on 16 vCPUs (AMD EPYC), summing to 46 s.", "r²SCAN relaxation (13 atoms, 192 k-points, 5 steps): 20 s on 16 vCPUs (AMD EPYC).", "r²SCAN single point with band energies (13 atoms, 240 k-points, bands at 294 k-points): 41 s on 16 vCPUs (AMD EPYC).", "r²SCAN single point with density of states (13 atoms, 80 k-points, 640-point k-mesh for the density of states): 21 s on 16 vCPUs (AMD EPYC).", "r²SCAN+SOC single point with density of states (13 atoms, 80 k-points, 640-point k-mesh for the density of states): 71 s on 16 vCPUs (AMD EPYC).", "Together these used 58 vCPU-minutes."]}}